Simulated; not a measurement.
{"formula": "SrCuN", "space_group": "Pnma", "property": "infrared spectrum", "method": {"name": "r²SCAN, from the harmonic vibrations at Γ and the Born charges", "program": "dft", "known_error": "In our tests of r²SCAN on 200 measured infrared and Raman lines of 41 crystals, half of the frequencies were within 1.6% and nine in ten within 7%, soft ones worst, but no intensity was compared with a measurement."}, "notes": ["By symmetry, the optical modes are 13Ag + 11B1g + 13B2g + 11B3g, seen in Raman spectra alone; 15B1u + 13B2u + 15B3u, seen in infrared spectra alone; and 14Au, seen in neither.", "Only a few kinds of bond are examined in naming a mode's motion, so it may also stretch others.", "The lines are at their harmonic, transverse frequencies. Stability away from Γ wasn't calculated. Intensities are areas, averaged over directions and for a mole of the formula as it's written. A relative one has the largest as 100, and is null where symmetry forbids the line. Brackets give the direction of the field that is absorbed. Only the main shares of the kinetic energy are given."], "caution": "Some of these results are doubtful; see the notes after them.", "structure": {"cell": {"a": 9.035, "b": 13.188, "c": 5.362}, "sites": [["Sr", "4c", 0.0199, 0.25, 0.0032], ["Sr", "8d", 0.1613, 0.5863, 0.5169], ["Cu", "4a", 0, 0, 0], ["Cu", "8d", 0.176, 0.1572, 0.5166], ["N", "4c", 0.2557, 0.25, 0.2878], ["N", "8d", 0.0868, 0.0803, 0.7611]], "relaxed_in": "r²SCAN", "starting_structure": "a measured one from the Crystallography Open Database"}, "values": {"infrared_active_lines": 43, "strongest_line_cm-1": 719, "its_intensity_km_per_mol": 414, "total_intensity_km_per_mol": 1999, "highest_polar_longitudinal_frequency_cm-1": 769, "lines": [{"frequency_cm-1": 58, "symmetry": "B2u (∥ b)", "relative_intensity": 0, "raman_active": false, "kinetic_energy": "Cu 48%, Sr 45%"}, {"frequency_cm-1": 66, "symmetry": "Au", "relative_intensity": null, "raman_active": false, "kinetic_energy": "Sr 52%, Cu 43%"}, {"frequency_cm-1": 67, "symmetry": "Ag", "relative_intensity": null, "raman_active": true, "kinetic_energy": "Sr 52%, Cu 41%"}, {"frequency_cm-1": 80, "symmetry": "B2g", "relative_intensity": null, "raman_active": true, "kinetic_energy": "Sr 69%, Cu 26%"}, {"frequency_cm-1": 82, "symmetry": "Au", "relative_intensity": null, "raman_active": false, "kinetic_energy": "Cu 71%, Sr 25%"}, {"frequency_cm-1": 84, "symmetry": "B3g", "relative_intensity": null, "raman_active": true, "kinetic_energy": "Sr 51%, Cu 44%"}, {"frequency_cm-1": 91, "symmetry": "B3u (∥ a)", "relative_intensity": 0, "raman_active": false, "kinetic_energy": "Cu 55%, Sr 36%"}, {"frequency_cm-1": 98, "symmetry": "B1g", "relative_intensity": null, "raman_active": true, "kinetic_energy": "Sr 53%, Cu 44%"}, {"frequency_cm-1": 98, "symmetry": "B3u (∥ a)", "relative_intensity": 0, "raman_active": false, "kinetic_energy": "Sr 53%, Cu 39%"}, {"frequency_cm-1": 99, "symmetry": "B1u (∥ c)", "relative_intensity": 0, "raman_active": false, "kinetic_energy": "Sr 75%, Cu 20%"}, {"frequency_cm-1": 102, "symmetry": "B1g", "relative_intensity": null, "raman_active": true, "kinetic_energy": "Cu 54%, Sr 42%"}, {"frequency_cm-1": 105, "symmetry": "Au", "relative_intensity": null, "raman_active": false, "kinetic_energy": "Cu 86%"}, {"frequency_cm-1": 105, "symmetry": "B1u (∥ c)", "relative_intensity": 0, "raman_active": false, "kinetic_energy": "Cu 97%"}, {"frequency_cm-1": 108, "symmetry": "Ag", "relative_intensity": null, "raman_active": true, "kinetic_energy": "Sr 84%"}, {"frequency_cm-1": 109, "symmetry": "B2g", "relative_intensity": null, "raman_active": true, "kinetic_energy": "Sr 92%"}, {"frequency_cm-1": 109, "symmetry": "B3g", "relative_intensity": null, "raman_active": true, "kinetic_energy": "Sr 94%"}, {"frequency_cm-1": 110, "symmetry": "B3u (∥ a)", "relative_intensity": 0, "raman_active": false, "kinetic_energy": "Cu 68%, Sr 27%"}, {"frequency_cm-1": 111, "symmetry": "Au", "relative_intensity": null, "raman_active": false, "kinetic_energy": "Sr 93%"}, {"frequency_cm-1": 112, "symmetry": "B2u (∥ b)", "relative_intensity": 2, "raman_active": false, "kinetic_energy": "Cu 57%, Sr 37%"}, {"frequency_cm-1": 115, "symmetry": "B3g", "relative_intensity": null, "raman_active": true, "kinetic_energy": "Cu 67%, Sr 32%"}, {"frequency_cm-1": 118, "symmetry": "Ag", "relative_intensity": null, "raman_active": true, "kinetic_energy": "Sr 82%, Cu 16%"}, {"frequency_cm-1": 118, "symmetry": "Au", "relative_intensity": null, "raman_active": false, "kinetic_energy": "Sr 69%, Cu 27%"}, {"frequency_cm-1": 121, "symmetry": "B3u (∥ a)", "relative_intensity": 0, "raman_active": false, "kinetic_energy": "Sr 86%"}, {"frequency_cm-1": 125, "symmetry": "B1u (∥ c)", "relative_intensity": 2, "raman_active": false, "kinetic_energy": "Cu 51%, Sr 44%"}, {"frequency_cm-1": 127, "symmetry": "B1g", "relative_intensity": null, "raman_active": true, "kinetic_energy": "Sr 88%"}, {"frequency_cm-1": 127, "symmetry": "B2u (∥ b)", "relative_intensity": 1, "raman_active": false, "kinetic_energy": "Cu 63%, Sr 33%"}, {"frequency_cm-1": 127, "symmetry": "B1u (∥ c)", "relative_intensity": 1, "raman_active": false, "kinetic_energy": "Cu 59%, Sr 38%"}, {"frequency_cm-1": 128, "symmetry": "B2u (∥ b)", "relative_intensity": 13, "raman_active": false, "kinetic_energy": "Cu 49%, Sr 48%"}, {"frequency_cm-1": 128, "symmetry": "Au", "relative_intensity": null, "raman_active": false, "kinetic_energy": "Cu 55%, Sr 44%"}, {"frequency_cm-1": 130, "symmetry": "B2g", "relative_intensity": null, "raman_active": true, "kinetic_energy": "Cu 51%, Sr 48%"}, {"frequency_cm-1": 131, "symmetry": "B2u (∥ b)", "relative_intensity": 0, "raman_active": false, "kinetic_energy": "Cu 84%, Sr 15%"}, {"frequency_cm-1": 132, "symmetry": "B1g", "relative_intensity": null, "raman_active": true, "kinetic_energy": "Sr 64%, Cu 36%"}, {"frequency_cm-1": 134, "symmetry": "B3u (∥ a)", "relative_intensity": 3, "raman_active": false, "kinetic_energy": "Cu 61%, Sr 36%"}, {"frequency_cm-1": 135, "symmetry": "B1u (∥ c)", "relative_intensity": 0, "raman_active": false, "kinetic_energy": "Sr 84%"}, {"frequency_cm-1": 137, "symmetry": "B2g", "relative_intensity": null, "raman_active": true, "kinetic_energy": "Sr 63%, Cu 35%"}, {"frequency_cm-1": 140, "symmetry": "B3g", "relative_intensity": null, "raman_active": true, "kinetic_energy": "Cu 50%, Sr 48%"}, {"frequency_cm-1": 140, "symmetry": "B3u (∥ a)", "relative_intensity": 9, "raman_active": false, "kinetic_energy": "Cu 50%, Sr 46%"}, {"frequency_cm-1": 142, "symmetry": "B2g", "relative_intensity": null, "raman_active": true, "kinetic_energy": "Sr 94%"}, {"frequency_cm-1": 142, "symmetry": "B1u (∥ c)", "relative_intensity": 15, "raman_active": false, "kinetic_energy": "Sr 48%, Cu 47%"}, {"frequency_cm-1": 143, "symmetry": "Ag", "relative_intensity": null, "raman_active": true, "kinetic_energy": "Sr 96%"}, {"frequency_cm-1": 143, "symmetry": "B2u (∥ b)", "relative_intensity": 0, "raman_active": false, "kinetic_energy": "Sr 54%, Cu 44%"}, {"frequency_cm-1": 144, "symmetry": "B3g", "relative_intensity": null, "raman_active": true, "kinetic_energy": "Sr 65%, Cu 34%"}, {"frequency_cm-1": 146, "symmetry": "Ag", "relative_intensity": null, "raman_active": true, "kinetic_energy": "Cu 53%, Sr 46%"}, {"frequency_cm-1": 148, "symmetry": "B1g", "relative_intensity": null, "raman_active": true, "kinetic_energy": "Sr 60%, Cu 36%"}, {"frequency_cm-1": 148, "symmetry": "Au", "relative_intensity": null, "raman_active": false, "kinetic_energy": "Cu 71%, Sr 26%"}, {"frequency_cm-1": 149, "symmetry": "B2u (∥ b)", "relative_intensity": 2, "raman_active": false, "kinetic_energy": "Sr 59%, Cu 36%"}, {"frequency_cm-1": 152, "symmetry": "B1u (∥ c)", "relative_intensity": 0, "raman_active": false, "kinetic_energy": "Sr 54%, Cu 46%"}, {"frequency_cm-1": 154, "symmetry": "Au", "relative_intensity": null, "raman_active": false, "kinetic_energy": "Cu 78%, Sr 18%"}, {"frequency_cm-1": 154, "symmetry": "B3u (∥ a)", "relative_intensity": 0, "raman_active": false, "kinetic_energy": "Sr 63%, Cu 37%"}, {"frequency_cm-1": 158, "symmetry": "B1g", "relative_intensity": null, "raman_active": true, "kinetic_energy": "Sr 75%, Cu 21%"}, {"frequency_cm-1": 158, "symmetry": "B2u (∥ b)", "relative_intensity": 0, "raman_active": false, "kinetic_energy": "Cu 61%, Sr 38%"}, {"frequency_cm-1": 159, "symmetry": "Au", "relative_intensity": null, "raman_active": false, "kinetic_energy": "Sr 55%, Cu 44%"}, {"frequency_cm-1": 160, "symmetry": "B3u (∥ a)", "relative_intensity": 0, "raman_active": false, "kinetic_energy": "Sr 70%, Cu 26%"}, {"frequency_cm-1": 160, "symmetry": "Ag", "relative_intensity": null, "raman_active": true, "kinetic_energy": "Sr 87%"}, {"frequency_cm-1": 166, "symmetry": "B1u (∥ c)", "relative_intensity": 0, "raman_active": false, "kinetic_energy": "Sr 85%"}, {"frequency_cm-1": 170, "symmetry": "B3g", "relative_intensity": null, "raman_active": true, "kinetic_energy": "Sr 90%"}, {"frequency_cm-1": 171, "symmetry": "B2g", "relative_intensity": null, "raman_active": true, "kinetic_energy": "Cu 75%, Sr 21%"}, {"frequency_cm-1": 174, "symmetry": "Ag", "relative_intensity": null, "raman_active": true, "kinetic_energy": "Cu 61%, Sr 34%"}, {"frequency_cm-1": 192, "symmetry": "B2g", "relative_intensity": null, "raman_active": true, "kinetic_energy": "Sr 96%"}, {"frequency_cm-1": 201, "symmetry": "B3g", "relative_intensity": null, "raman_active": true, "kinetic_energy": "Cu 69%, N 22%"}, {"frequency_cm-1": 202, "symmetry": "B1g", "relative_intensity": null, "raman_active": true, "kinetic_energy": "Cu 79%, N 16%"}, {"frequency_cm-1": 203, "symmetry": "B3u (∥ a)", "relative_intensity": 0, "raman_active": false, "kinetic_energy": "Cu 92%"}, {"frequency_cm-1": 203, "symmetry": "B1u (∥ c)", "relative_intensity": 0, "raman_active": false, "kinetic_energy": "Cu 93%"}, {"frequency_cm-1": 233, "symmetry": "B2g", "relative_intensity": null, "raman_active": true, "kinetic_energy": "Cu 72%, N 23%"}, {"frequency_cm-1": 234, "symmetry": "Ag", "relative_intensity": null, "raman_active": true, "kinetic_energy": "Cu 64%, N 34%"}, {"frequency_cm-1": 241, "symmetry": "Ag", "relative_intensity": null, "raman_active": true, "kinetic_energy": "N 74%, Cu 19%"}, {"frequency_cm-1": 243, "symmetry": "B1g", "relative_intensity": null, "raman_active": true, "kinetic_energy": "N 91%"}, {"frequency_cm-1": 248, "symmetry": "B3g", "relative_intensity": null, "raman_active": true, "kinetic_energy": "N 87%"}, {"frequency_cm-1": 249, "symmetry": "B2g", "relative_intensity": null, "raman_active": true, "kinetic_energy": "N 81%"}, {"frequency_cm-1": 256, "symmetry": "B3u (∥ a)", "relative_intensity": 24, "raman_active": false, "kinetic_energy": "N 90%"}, {"frequency_cm-1": 257, "symmetry": "B2u (∥ b)", "relative_intensity": 0, "raman_active": false, "kinetic_energy": "N 90%"}, {"frequency_cm-1": 270, "symmetry": "Au", "relative_intensity": null, "raman_active": false, "kinetic_energy": "N 93%"}, {"frequency_cm-1": 273, "symmetry": "B1u (∥ c)", "relative_intensity": 21, "raman_active": false, "kinetic_energy": "N 92%"}, {"frequency_cm-1": 273, "symmetry": "Au", "relative_intensity": null, "raman_active": false, "kinetic_energy": "N 89%"}, {"frequency_cm-1": 277, "symmetry": "B1g", "relative_intensity": null, "raman_active": true, "kinetic_energy": "N 94%"}, {"frequency_cm-1": 281, "symmetry": "B2u (∥ b)", "relative_intensity": 16, "raman_active": false, "kinetic_energy": "N 80%"}, {"frequency_cm-1": 283, "symmetry": "B1u (∥ c)", "relative_intensity": 2, "raman_active": false, "kinetic_energy": "N 90%"}, {"frequency_cm-1": 290, "symmetry": "Au", "relative_intensity": null, "raman_active": false, "kinetic_energy": "Cu 86%"}, {"frequency_cm-1": 292, "symmetry": "B2u (∥ b)", "relative_intensity": 4, "raman_active": false, "kinetic_energy": "Cu 75%, N 21%"}, {"frequency_cm-1": 292, "symmetry": "Ag", "relative_intensity": null, "raman_active": true, "kinetic_energy": "N 95%"}, {"frequency_cm-1": 294, "symmetry": "B3u (∥ a)", "relative_intensity": 3, "raman_active": false, "kinetic_energy": "Cu 63%, N 33%"}, {"frequency_cm-1": 298, "symmetry": "B1u (∥ c)", "relative_intensity": 0, "raman_active": false, "kinetic_energy": "Cu 86%"}, {"frequency_cm-1": 312, "symmetry": "B3u (∥ a)", "relative_intensity": 2, "raman_active": false, "kinetic_energy": "N 67%, Cu 26%"}, {"frequency_cm-1": 319, "symmetry": "B3g", "relative_intensity": null, "raman_active": true, "kinetic_energy": "N 97%"}, {"frequency_cm-1": 324, "symmetry": "B2g", "relative_intensity": null, "raman_active": true, "kinetic_energy": "N 97%"}, {"frequency_cm-1": 336, "symmetry": "Ag", "relative_intensity": null, "raman_active": true, "kinetic_energy": "N 93%"}, {"frequency_cm-1": 338, "symmetry": "B3u (∥ a)", "relative_intensity": 20, "raman_active": false, "kinetic_energy": "N 92%"}, {"frequency_cm-1": 371, "symmetry": "B1u (∥ c)", "relative_intensity": 1, "raman_active": false, "kinetic_energy": "N 96%"}, {"frequency_cm-1": 374, "symmetry": "B2g", "relative_intensity": null, "raman_active": true, "kinetic_energy": "N 98%"}, {"frequency_cm-1": 502, "symmetry": "Au", "relative_intensity": null, "raman_active": false, "kinetic_energy": "N 83%, Cu 16%", "motion": "stretches Cu–N"}, {"frequency_cm-1": 502, "symmetry": "B3g", "relative_intensity": null, "raman_active": true, "kinetic_energy": "N 86%", "motion": "stretches Cu–N"}, {"frequency_cm-1": 505, "symmetry": "B2u (∥ b)", "relative_intensity": 61, "raman_active": false, "kinetic_energy": "N 84%, Cu 16%", "motion": "stretches Cu–N"}, {"frequency_cm-1": 526, "symmetry": "B1g", "relative_intensity": null, "raman_active": true, "kinetic_energy": "N 87%", "motion": "stretches Cu–N"}, {"frequency_cm-1": 559, "symmetry": "B3u (∥ a)", "relative_intensity": 14, "raman_active": false, "kinetic_energy": "N 84%, Cu 16%", "motion": "stretches Cu–N"}, {"frequency_cm-1": 560, "symmetry": "Ag", "relative_intensity": null, "raman_active": true, "kinetic_energy": "N 85%", "motion": "stretches Cu–N"}, {"frequency_cm-1": 560, "symmetry": "B1u (∥ c)", "relative_intensity": 43, "raman_active": false, "kinetic_energy": "N 84%, Cu 16%", "motion": "stretches Cu–N"}, {"frequency_cm-1": 565, "symmetry": "B2g", "relative_intensity": null, "raman_active": true, "kinetic_energy": "N 86%", "motion": "stretches Cu–N"}, {"frequency_cm-1": 719, "symmetry": "B2u (∥ b)", "relative_intensity": 100, "raman_active": false, "kinetic_energy": "N 87%", "motion": "stretches Cu–N"}, {"frequency_cm-1": 719, "symmetry": "Au", "relative_intensity": null, "raman_active": false, "kinetic_energy": "N 87%", "motion": "stretches Cu–N"}, {"frequency_cm-1": 741, "symmetry": "B1u (∥ c)", "relative_intensity": 86, "raman_active": false, "kinetic_energy": "N 88%", "motion": "stretches Cu–N"}, {"frequency_cm-1": 749, "symmetry": "B3u (∥ a)", "relative_intensity": 30, "raman_active": false, "kinetic_energy": "N 87%", "motion": "stretches Cu–N"}, {"frequency_cm-1": 761, "symmetry": "B3g", "relative_intensity": null, "raman_active": true, "kinetic_energy": "N 96%", "motion": "stretches Cu–N"}, {"frequency_cm-1": 762, "symmetry": "Ag", "relative_intensity": null, "raman_active": true, "kinetic_energy": "N 96%", "motion": "stretches Cu–N"}, {"frequency_cm-1": 762, "symmetry": "B1g", "relative_intensity": null, "raman_active": true, "kinetic_energy": "N 95%", "motion": "stretches Cu–N"}, {"frequency_cm-1": 768, "symmetry": "B2g", "relative_intensity": null, "raman_active": true, "kinetic_energy": "N 96%", "motion": "stretches Cu–N"}]}, "ground_state": {"method": "r²SCAN", "program": "dft", "energy_above_hull_meV_per_atom": 0, "magnetic_order": "none"}, "notes_on_the_results": {"notes": ["The second strongest line, at 741 cm⁻¹, is 86% as strong as the strongest, so a small error could make them change places.", "The Born charges, as means over directions and each element's atoms, are 2.47 for Sr, 0.06 for Cu and −2.54 for N. A line's dipole needn't follow from the mean Born charges, since their principal values run from 2.10 to 3.00 for Sr, from −1.12 to 2.30 for Cu and from −4.58 to −1.32 for N.", "The remaining notes are on the crystal's structure and ground state.", "In r²SCAN, a gap as narrow as this crystal's is often half the real one, or less."]}, "run_times": {"this_property": ["r²SCAN DFPT Γ-point phonons, permittivity and Born charges with their ground state (36 atoms, 60 k-points, further k-points of its own for the field's response): 17 min on 16 vCPUs (Intel Xeon)."]}}